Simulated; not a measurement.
{"formula": "BeO", "space_group": "P6_3mc", "property": "the elastic constants, and the bulk, shear and Young's moduli", "method": {"name": "small strains, starting from the crystal as relaxed in r²SCAN+rVV10", "program": "our DFT code", "run_in": "r²SCAN+rVV10", "as_run": ["Our DFT code strained the relaxed crystal, in r²SCAN+rVV10."], "in_general": "The cell is strained slightly along each independent direction, its atoms are relaxed, and the elastic constants are read from the stresses, in the ground state's own method and magnetic order. The moduli are Hill's means for a dense polycrystal at 0 K. They say how a perfect crystal gives at first, and nothing of when it yields or breaks. Our DFT code, VASP or ABINIT gives the forces and stresses, and our own scripts fit the constants to them. Outside our DFT code they also relax the atoms, and they correct VASP's stress for its cutoff."}, "notes": ["Our DFT code strained the relaxed crystal, in r²SCAN+rVV10."], "values": {"bulk_modulus_in_GPa": 228, "shear_modulus_in_GPa": 167, "Young's_modulus_in_GPa": 403}, "structure": {"cell": {"a": 2.687, "c": 4.364}, "sites": [["Be", "2b", "1/3", "2/3", 0], ["O", "2b", "1/3", "2/3", 0.3776]], "relaxed_in": "r²SCAN+rVV10", "starting_structure": "a measured one from the Crystallography Open Database"}, "notes_on_the_results": {"notes": ["Elastic constants in GPa (atoms relaxed under strains of about 1%, x along a and y in the plane of a and b): C₁₁ = 466, C₁₂ = 128, C₁₃ = 88.9, C₃₃ = 506, C₄₄ = 149.", "A polycrystal, by Hill's mean: bulk modulus 228 GPa, shear modulus 167 GPa, Young's modulus 403 GPa, Poisson's ratio 0.20."]}, "run_times": {"this_calculation": ["Our DFT code, r²SCAN+rVV10 relaxation in a fixed cell for the elastic constants, 4 runs (4 atoms, 847 k-points): from 5 s (3 steps) to 22 s (4 steps) on 4 vCPUs (Intel Xeon), summing to 56 s."]}}